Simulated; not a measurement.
{"formula": "MoSeS", "space_group": "R3m", "property": "point defect", "of": {"defect": "Mo vacancy"}, "method": {"name": "HSE06 supercell at one k-point, with the atoms held where r²SCAN+rVV10 left them after a search in PBEsol, and corrected for its size", "program": "VASP 6.6.1, with our DFT code for the band gap and the permittivities, and pydefect 0.10.1 for the correction", "known_error": "This sort of defect wasn't checked systematically, but donors' levels deeper than 0.1 eV were 0.3 eV from measured ones on average, and anion vacancies' 0.5 eV."}, "notes": ["Charges from +2 to −4 were calculated, in a supercell of 48 atoms whose images lie 9.8 Å apart. There, at one mean-value k-point, away from Γ, VASP relaxed 50 defect structures with PBEsol, and then, with r²SCAN+rVV10, the best at each charge that the defect held. A relaxation stops, often at its first step in the second functional, once it is predicted to gain under 4 meV more in the first or 8 meV in the second, and that gain is counted. One that runs out of steps may have up to 50 meV left. The size correction (after Kumagai and Oba) uses a static permittivity of 6.6 to 16.0 by axis.", "VASP then ran HSE06 on six of the defect's structures and on the perfect cell, with the atoms held. Those are the states that were stable in r²SCAN or might become so, and the hybrid hasn't tested any other charge. The valence-band top is the perfect cell's highest level, moved by r²SCAN's step from its k-point to the true top, and the gap of 1.4 eV is HSE06's by our DFT code.", "Each charge's spin was chosen at a k-point that splits degenerate levels, and in PBEsol unless another came close there, so a higher one may be the true one."], "caution": "Some of these results are doubtful; see the notes after them.", "values": {"host_band_gap_eV": 1.37, "further_charges_may_be_stable": true}, "structure": {"cell": {"a": 3.24, "c": 19.014}, "sites": [["Mo", "3a", 0, 0, 0], ["Se", "3a", 0, 0, 0.4223], ["S", "3a", 0, 0, 0.2534]], "relaxed_in": "r²SCAN+rVV10", "starting_structure": "a calculated one from the Open Quantum Materials Database"}, "ground_state": {"method": "r²SCAN+rVV10", "program": "our DFT code", "energy_above_hull_meV_per_atom": 7, "magnetic_order": "none"}, "notes_on_the_results": {"notes": ["As the Fermi level rises through the gap, the defect's charge goes from 0 to −1, then −2, then −3. (0/−1) lies 0.44 eV above the valence-band top and 0.93 eV below the conduction-band bottom. (−1/−2) lies 0.74 eV above the valence-band top and 0.63 eV below the conduction-band bottom. (−2/−3) lies 1.10 eV above the valence-band top and 0.27 eV below the conduction-band bottom. No positive state was found to be stable in the gap (though the crossing (+1/0) lies only 0.11 eV inside the valence band).", "Counting from the valence-band top, the study from r²SCAN+rVV10's energies, in the same gap, has (0/−1) at 0.35 eV; (−1/−2) at 0.73 eV; (−2/−3) at 1.15 eV.", "At a charge of −3, with one unpaired electron and 80% of the atoms' spin on six Mo and two Se, its 3 nearest S (at first 2.41 Å away) move about 0.1 Å outwards, and its 3 nearest Se (at first 2.52 Å away) move by up to 0.2 Å outwards and 0.2 Å inwards. At a charge of −2, its 3 nearest S (at first 2.41 Å away) move about 0.1 Å outwards, and its 3 nearest Se (at first 2.52 Å away) move by up to 0.2 Å outwards and 0.3 Å inwards. At a charge of −1, with one unpaired electron and 61% of the atoms' spin on four Mo, its 3 nearest S (at first 2.41 Å away) move about 0.1 Å outwards, and its 3 nearest Se (at first 2.52 Å away) move by up to 0.1 Å outwards and 0.2 Å inwards. At a charge of 0, with two unpaired electrons, its 3 nearest S (at first 2.41 Å away) move by up to 0.2 Å outwards and 0.1 Å inwards, and its 3 nearest Se (at first 2.52 Å away) move about 0.1 Å inwards.", "At a charge of −2 or above, the vacancy's holes can bond the anions around it in many ways. So further starting structures brought those anions together, or moved one towards the empty site. The most promising new structures, if any, were also relaxed in r²SCAN+rVV10, and count where it finds them clearly lower. A still lower one isn't ruled out. That near the conduction-band bottom, and at so high a charge, (−2/−3) may not lie in the gap at all, given the error of the correction for the cell's size. Not every starting structure settled in the search for a distortion that traps a hole at a charge of −4, so a lower state at a charge of −3 may have been missed.", "The closed shell at a charge of −4 didn't come out stable, but may be, since in r²SCAN the size correction and the valence-band top's move to HSE06's come to over two thirds of its level's height.", "The remaining notes are on the crystal's structure and ground state.", "At its size, the gap in r²SCAN+rVV10 is typically 20 to 40% too narrow, by our tests, and can be under half the real one."]}, "run_times": {"this_property": ["Our DFT code, r²SCAN single point, 2 runs (3 atoms): 4 s (196 k-points) and 4 s (722 k-points) on 4 vCPUs (AMD EPYC).", "Our DFT code, r²SCAN single point with band energies, 3 runs (3 atoms): from 3 s (196 k-points, bands at 37 k-points) to 7 s (432 k-points, bands at 4 k-points) on 4 vCPUs (AMD EPYC), summing to 15 s.", "Our DFT code, HSE06 single point with band energies (3 atoms, 432 k-points, bands at 3 k-points): 31 s on 16 vCPUs (AMD EPYC).", "Our DFT code, r²SCAN DFPT Γ-point phonons, permittivity and Born charges with their ground state (3 atoms, 338 k-points, further k-points of its own for the field's response): 37 s on 4 vCPUs (AMD EPYC).", "pydefect, finite-size charge corrections, 59 runs: 2 to 4 s each on 4 vCPUs, summing to 2.6 min.", "Its runs, timed or not, include those on the perfect crystal, and the semilocal search for the defect's structures."]}}